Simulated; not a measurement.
{"formula": "Pd6Au2Ga", "space_group": "P4_2/mnm", "property": "Bader charges", "method": {"name": "r²SCAN, with Bader's analysis of the density", "program": "our DFT code", "known_error": "In our tests on over 100 crystals, our DFT code's and VASP's mean charges of an element differed by 0.01 e in the median, and by about 0.3 e at most, in perchlorates, where our DFT code's match a calculation with all the electrons."}, "notes": ["Sites are numbered by element in the order of the structure's list, and are given only where an element's atoms differ by 0.05 e or more.", "A Bader charge is not an oxidation state: in a salt it's usually smaller, and in an alloy it also counts how the atoms share the space.", "Our own script averages the atoms' charges, and gives any maximum of the density on a bond between two like atoms of a non-metal or metalloid to those atoms.", "Electrons between the atoms, as in an electride, count as an atom's unless the density has a maximum there.", "The values leave out spin–orbit coupling."], "values": {"mean_charges_e": {"Pd": -0.06, "Au": -0.19, "Ga": 0.76}, "charges_of_unlike_sites_e": {"Pd1": -0.1, "Pd2": -0.04}, "mean_basin_volumes_Å3": {"Pd": 15.5, "Au": 17.1, "Ga": 11.6}}, "structure": {"cell": {"a": 8.21, "c": 4.124}, "sites": [["Pd", "4f", 0.3655, 0.3655, 0], ["Pd", "8i", 0.0228, 0.3299, 0], ["Au", "4g", 0.305, 0.695, 0], ["Ga", "2a", 0, 0, 0]], "relaxed_in": "r²SCAN", "starting_structure": "a calculated one from the Alexandria database"}, "ground_state": {"method": "r²SCAN", "program": "our DFT code", "energy_above_hull_meV_per_atom": 36, "magnetic_order": "none"}, "run_times": {"this_property": ["Our DFT code, r²SCAN single point with Bader charges (18 atoms, 350 k-points): 11 s on 16 vCPUs (AMD EPYC)."]}}